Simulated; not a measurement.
{"formula": "HfZr3O8", "space_group": "P1", "property": "second-order optical susceptibility", "method": {"name": "r²SCAN perturbation theory to third order, for the electrons at low frequency with the ions held", "program": "The DFT code, with our own scripts for the figures over directions", "known_error": "In our tests on 17 crystals with gaps over 1.5 eV in r²SCAN, a main entry was typically 15% from the one measured with infrared light and at worst 3 times it, in NaNO₂, and small entries were far rougher."}, "notes": ["The response has local fields but no excitons, and keeps r²SCAN's own gap, which is about 4.5 eV on its k-mesh, though a mesh can miss the band edges.", "d is half of χ⁽²⁾, in Voigt's notation with x, y and z along a, b and c. Symmetry, and Kleinman's at low frequency, gives the entries that aren't listed, and all change sign in the inverted crystal.", "A powder's d is Kurtz and Perry's root mean square over orientations, which ignores phase matching. The largest d is a size, without its sign.", "Miller's ratio is the powder's d over the cube of the mean linear susceptibility.", "The values leave out spin–orbit coupling.", "The remaining notes are on the crystal's structure and ground state.", "The gap in r²SCAN is typically 20 to 30% too narrow, by our tests."], "structure": {"cell": {"a": 5.062, "b": 5.088, "c": 5.276, "alpha": 89.92, "beta": 89.98, "gamma": 89.85}, "sites": [["Hf", "1a", 0, 0, 0], ["Zr", "1a", 0.0015, 0.4996, 0.5627], ["Zr", "1a", 0.534, 0.9992, 0.501], ["Zr", "1a", 0.5339, 0.4999, 0.0624], ["O", "1a", 0.1996, 0.8585, 0.6688], ["O", "1a", 0.2, 0.3551, 0.8999], ["O", "1a", 0.3337, 0.8597, 0.1672], ["O", "1a", 0.3392, 0.361, 0.4006], ["O", "1a", 0.732, 0.7508, 0.8025], ["O", "1a", 0.7329, 0.2495, 0.7626], ["O", "1a", 0.8059, 0.7519, 0.3005], ["O", "1a", 0.807, 0.2502, 0.261]], "relaxed_in": "r²SCAN", "starting_structure": "an ordered model of a disordered alloy, made by putting other elements into a structure from the Materials Project or the Crystallography Open Database and relaxing it with the learned potential PET-OMat"}, "values": {"powder_d_pm_per_V": 4.86, "largest_d_with_pump_and_harmonic_polarised_alike_pm_per_V": 9.04, "light_polarised_for_that_d": "along b", "d_pm_per_V": {"d22": 9.04, "d23": -5.39, "d16": -3.11, "d11": 0.31, "d31": -0.29, "d33": 0.19, "d14": 0.17, "d12": 0.11, "d32": 0.06, "d13": 0.05}, "refractive_indices_for_light_polarised": {"at θ = 4° from z and φ = −74° from x": 2.201, "at θ = 86° from z and φ = 92° from x": 2.211, "at θ = 89° from z and φ = −178° from x": 2.265}, "miller_ratio_pm_per_V": 0.079}, "ground_state": {"method": "r²SCAN", "program": "dft", "energy_above_hull_meV_per_atom": 18, "magnetic_order": "none"}, "run_times": {"this_property": ["r²SCAN DFPT Raman tensors and χ⁽²⁾ with their ground state (12 atoms, 3×3×3 k-mesh, 4×4×4 k-mesh for the density and further k-points of its own for the field's response): 60 s on 16 vCPUs (AMD EPYC)."]}}